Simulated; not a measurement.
{"formula": "ZrNbGe", "space_group": "P4/nmm", "property": "plasma frequency and Fermi velocity", "method": {"name": "r²SCAN", "program": "The DFT code and BoltzTraP2 26.3.1", "known_error": "In our tests on 28 metals, its plasma frequencies missed the measured ones by 13% in the median and were mostly too high, most of all in the magnets Fe and FeSn, at 1.7 and 2.6 times the measured."}, "notes": ["BoltzTraP2 interpolated the bands from 440 irreducible k-points. The sums over the Fermi surface are at 300 K, without spin–orbit coupling. The plasma frequency is Drude's, unscreened. All electrons are taken to have one mean free path λ, which isn't calculated. Correlations that make electrons heavier are left out."], "values": {"plasma_frequency_eV": 4.11, "rms_fermi_velocity_1e5_m_per_s": 5.34, "resistivity_times_mean_free_path_1e-16_ohm_m2": 17.5, "lowest_plasma_frequency_eV": 2.78, "highest_plasma_frequency_eV": 4.64, "resistivity_times_mean_free_path_along_best_axis_1e-16_ohm_m2": 14.8, "resistivity_times_mean_free_path_along_worst_axis_1e-16_ohm_m2": 27.9}, "structure": {"origin_choice": 2, "cell": {"a": 3.85, "c": 7.568}, "sites": [["Zr", "2c", 0.25, 0.25, 0.3629], ["Nb", "2a", 0.75, 0.25, 0], ["Ge", "2c", 0.25, 0.25, 0.7372]], "relaxed_in": "r²SCAN", "starting_structure": "a calculated one from the Alexandria database"}, "ground_state": {"method": "r²SCAN", "program": "dft", "energy_above_hull_meV_per_atom": 12, "magnetic_order": "none"}, "notes_on_the_results": {"notes": ["The plasma frequency is 4.64 eV in the ab plane and 2.78 along c, with a root mean square of 4.11. On their own k-mesh, these sums have 0.42 states per eV and atom at the Fermi level.", "The resistivity times λ is 14.8 × 10⁻¹⁶ Ω m² in the ab plane and 27.9 along c, with a harmonic mean of 17.5.", "The remaining notes are on the crystal's structure and ground state.", "The crystal lies 12 meV per atom above another structure of this formula, one built by analogy with a form of ZrVGe, in space group I4/mmm."]}, "run_times": {"this_property": ["r²SCAN single point with band energies, 2 runs (6 atoms, 384 k-points): 19 s (bands at 175 k-points) and 20 s (bands at 75 k-points) on 4 vCPUs (Intel Xeon).", "r²SCAN single point with band energies, 3 runs (6 atoms, 384 k-points): from 7 s to 12 s (both of those: bands at 320 k-points) on 16 vCPUs (Intel Xeon), summing to 30 s.", "BoltzTraP2, band interpolation and Boltzmann transport, 3 runs (6 atoms, 4 bands): from 5 s (75 irreducible k-points) to 5 s (440 irreducible k-points) on 4 vCPUs (AMD EPYC), summing to 15 s.", "Together these used 12 vCPU-minutes."]}}